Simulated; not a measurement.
{"formula": "TeSO5", "space_group": "P-1", "property": "Seebeck coefficient against doping and temperature", "of": {"carriers": "holes"}, "method": {"name": "Boltzmann equation at a constant relaxation time, on r²SCAN's bands with spin–orbit coupling and without rVV10", "program": "The DFT code and BoltzTraP2 26.3.1", "known_error": "In our only tests with gaps over 1 eV in r²SCAN, on three oxides and TiCoSb, whose gaps reach 2.2 eV, it fell short of all 14 measured coefficients, typically by a third. Our checks add no k-points between the lines that a note describes, so a value can occasionally be off by several times what they show, above all where many bands cross near an edge, as in a supercell."}, "notes": ["Each mass is that of one parabolic band with as many holes and the same conductivity or Seebeck coefficient.", "The values without an axis are for grains of all orientations side by side. In so low a symmetry the axes are the conductivity's principal ones, which are found anew at each doping and temperature.", "While one sign of carrier conducts, the coefficient depends on how the relaxation time changes with energy, and not on its length. The second set of values has scattering in proportion to the density of states, which in doped crystals missed measurements by more, nearly always falling short, and sometimes had the wrong sign.", "Doping only moves the Fermi level in the static crystal's bands, which is crude at 10²¹ per cm³. Phonon drag and polarons are left out, and whether the crystal can be so doped or so heated isn't calculated.", "The remaining notes are on the crystal's structure and ground state.", "The gap in r²SCAN+rVV10 is typically 20 to 30% too narrow, by our tests.", "With spin–orbit coupling a gap in r²SCAN+rVV10 is usually too narrow, so it needn't be nearer the real one than the gap without."], "caution": "Some of these results are doubtful; see the notes after them.", "values": {"net_doping_per_cm3": [1e+18, 1e+19, 1e+20, 1e+21], "seebeck_coefficient_microvolt_per_K": {"300 K": [670, 471, 275, 85], "600 K": [753, 554, 356, 164], "900 K": [807, 608, 410, 217]}, "seebeck_coefficient_with_scattering_by_density_of_states_microvolt_per_K": {"300 K": [609, 411, 215, 40], "600 K": [704, 505, 308, 115], "900 K": [759, 560, 362, 167]}, "seebeck_coefficient_by_axis_microvolt_per_K": {"best conducting": {"300 K": [666, 468, 271, 79], "600 K": [741, 543, 345, 150], "900 K": [791, 592, 394, null]}, "second": {"300 K": [683, 485, 289, 97], "600 K": [765, 567, 369, 177], "900 K": [819, 621, 423, 230]}, "third": {"300 K": [660, 462, 265, 83], "600 K": [763, 565, 368, 182], "900 K": [824, 625, 428, 236]}}, "conductivity_over_relaxation_time_1e18_per_ohm_m_s": {"300 K": [0.0029, 0.028, 0.27, 1.7], "600 K": [0.0012, 0.012, 0.12, 0.97], "900 K": [0.00077, 0.0076, 0.075, 0.67]}, "conductivity_over_relaxation_time_by_axis_1e18_per_ohm_m_s": {"best conducting": {"300 K": [0.0046, 0.046, 0.43, 2.7], "600 K": [0.0019, 0.019, 0.18, 1.4], "900 K": [0.0011, 0.011, 0.11, null]}, "second": {"300 K": [0.0023, 0.023, 0.22, 1.5], "600 K": [0.0011, 0.011, 0.11, 0.89], "900 K": [0.00072, 0.0072, 0.071, 0.64]}, "third": {"300 K": [0.0017, 0.017, 0.16, 0.91], "600 K": [0.00073, 0.0073, 0.071, 0.58], "900 K": [0.00048, 0.0048, 0.048, 0.43]}}, "fermi_level_below_the_valence_band_top_eV": {"300 K": [-0.15, -0.09, -0.03, 0.04], "600 K": [-0.37, -0.25, -0.13, 0.0], "900 K": [-0.61, -0.43, -0.25, -0.07]}, "conductivity_mass_in_electron_masses": {"300 K": [9.8, 9.9, 10, 16], "600 K": [23, 23, 23, 29], "900 K": [37, 37, 37, 42]}, "seebeck_mass_in_electron_masses": {"300 K": [3.9, 3.9, 3.9, 3.0], "600 K": [3.7, 3.7, 3.7, 3.5], "900 K": [3.8, 3.8, 3.8, 3.7]}, "highest_power_factor_over_relaxation_time_1e10_W_per_m_K2_s": {"300 K": 2.4, "600 K": 2.7, "900 K": 3.1}, "doping_at_that_power_factor_per_cm3": {"300 K": 3e+20, "600 K": 7e+20, "900 K": 1e+21}, "seebeck_coefficient_at_that_power_factor_microvolt_per_K": {"300 K": 194, "600 K": 195, "900 K": 217}, "gap_of_these_bands_eV": 3.78}, "structure": {"cell": {"a": 8.175, "b": 8.328, "c": 11.792, "alpha": 82.3, "beta": 71.02, "gamma": 81.26}, "sites": [["Te", "2i", 0.0516, 0.2233, 0.2242], ["Te", "2i", 0.0714, 0.8195, 0.1577], ["Te", "2i", 0.4039, 0.2533, 0.3458], ["Te", "2i", 0.4321, 0.6904, 0.2626], ["S", "2i", 0.1869, 0.3448, 0.601], ["S", "2i", 0.2234, 0.8304, 0.5237], ["S", "2i", 0.2468, 0.388, 0.9565], ["S", "2i", 0.3087, 0.8962, 0.8799], ["O", "2i", 0.0293, 0.8614, 0.5887], ["O", "2i", 0.0819, 0.4856, 0.6545], ["O", "2i", 0.1108, 0.1892, 0.6717], ["O", "2i", 0.1246, 0.9221, 0.8781], ["O", "2i", 0.1403, -0.0041, 0.2154], ["O", "2i", 0.1725, 0.3394, 0.4757], ["O", "2i", 0.1711, 0.5264, 0.0252], ["O", "2i", 0.1991, 0.2313, 0.0376], ["O", "2i", 0.2009, 0.3832, 0.8478], ["O", "2i", 0.2284, 0.6719, 0.2203], ["O", "2i", 0.2583, 0.2749, 0.2438], ["O", "2i", 0.2417, 0.7012, 0.4413], ["O", "2i", 0.2905, 0.9751, 0.4521], ["O", "2i", 0.304, 0.878, 0.0087], ["O", "2i", 0.3024, 0.769, 0.6184], ["O", "2i", 0.3727, 0.3243, 0.5869], ["O", "2i", 0.3914, 0.7377, 0.8286], ["O", "2i", 0.4085, 0.0259, 0.8118], ["O", "2i", 0.446, 0.3749, 0.917], ["O", "2i", 0.4547, 0.4713, 0.3196]], "relaxed_in": "r²SCAN+rVV10", "starting_structure": "a calculated one from the Materials Project"}, "ground_state": {"method": "r²SCAN+rVV10", "program": "dft", "energy_above_hull_meV_per_atom": 0, "magnetic_order": "none"}, "notes_on_the_results": {"notes": ["The holes are so heavy that they may hop rather than move in bands, which the calculation assumes.", "The bands have a gap of 3.78 eV, against a gap of 3.99 eV without spin–orbit coupling.", "Within 0.3 eV of their top, the valence bands have maxima at the zone-boundary point k = (0.5, 0, 0.5) (one valley), at the zone-boundary point k = (0, 0.5, 0.5) (one valley, 0.10 eV lower), at the zone-boundary point k = (0.5, 0.5, 0.5) (one valley, 0.13 eV lower), at the zone-boundary point k = (0, 0.5, 0) (one valley, 0.17 eV lower) and further off at other points. Here k is in the reciprocal axes of the conventional cell. Valleys with a barrier of under 15 meV between them count as one. Where two bands cross, the interpolation can make the crossing look like a valley.", "The sums count the calculated bands' states within 1.2 eV of the band edges, with BoltzTraP2's limit on the Fermi function's argument (fd._FD_XMAX) set to 60. For the second set, our script finds the mean squared velocity at each energy in bins of 0.005 meV, on up to eight randomly shifted k-meshes.", "BoltzTraP2 interpolated the bands from 182 k-points that symmetry leaves distinct, and misses further points near the edges by about 2 meV. The crystal's lattice planes lie up to 11.1 Å apart, so each k-point near a band edge was put on a line of 12 across the zone, at right angles to those planes. As a check, the sums were repeated with lines of half as many, and with a Fourier series that is smoother from one line to the next, each time with other random shifts. That changes the given tables of Seebeck coefficients and conductivities by 5% or less, with a coefficient's size taken as at least 86 μV/K and at most 500. Any that it changes by over 5%, or doesn't give, is null, as is an axis's coefficient wherever its conductivity is. So is any mass or power factor that rests on one, or itself changes by over 10%, or whose best doping isn't settled.", "The highest power factor is sought among the dopings of 10¹⁷ to 10²¹ per cm³ that give the coefficient the carriers' own sign, and leave the Fermi level within 0.5 eV of the gap. At 900 K it is still rising at one of those limits.", "The remaining notes are on the crystal's structure and ground state.", "The ground state's band edges weren't searched for again with spin–orbit coupling, so its gap with that may be too wide."]}, "run_times": {"this_property": ["r²SCAN single point, 2 runs (56 atoms): 15 s (18 k-points) and 34 s (72 k-points) on 16 vCPUs (AMD EPYC).", "r²SCAN single point with band energies, 3 runs (56 atoms, 18 k-points): from 33 s (bands at 45 k-points) to 66 s (bands at 96 k-points) on 16 vCPUs (AMD EPYC), summing to 2.3 min.", "r²SCAN+SOC single point with band energies, 2 runs (56 atoms, 18 k-points): 1.7 min (bands at 37 k-points) and 2.7 min (bands at 56 k-points) on 16 vCPUs (AMD EPYC).", "r²SCAN+SOC single point with band energies, 2 runs (56 atoms, 18 k-points): 6.9 min (bands at 66 k-points) and 7.3 min (bands at 65 k-points) on 16 vCPUs (Intel Xeon).", "BoltzTraP2, band interpolation and Boltzmann transport, 3 runs (56 atoms, 34 bands): from 22 s to 32 s (both of those: 182 irreducible k-points) on 4 vCPUs (AMD EPYC), summing to 77 s.", "BoltzTraP2, band interpolation and search for valleys (56 atoms, 34 bands, 57 irreducible k-points): 2 s on 4 vCPUs (AMD EPYC).", "Together these used 5.9 vCPU-hours."]}}